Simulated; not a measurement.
{"series": "Capture at the levels of Br_O in β-Ga₂O₃", "what_changes": "the charge", "about": "These values are gathered from the members' own records, and the series may have further members that aren't given here. A pair of members is compared in the methods that have both. The methods disagree on it if two put it in opposite orders, each by more than any stated margin, and it's otherwise too close to tell if one is within that margin. Signs are counted likewise. A percentage is null where the mean size is within the margin. Agreement between methods doesn't show that they're right.", "quantities": [{"quantity": "the level above the valence band, in eV", "methods_and_checks": ["DFT, in supercells of 120 to 224 sites, with the screened hybrid HSE06, r²SCAN with 1/ε∞ of exact exchange (DD-r²SCAN), the middle-range hybrid HISS and plain r²SCAN. Each has its own band edges and its own curves, along the line between the two charges' minima. A small v is a vacancy. HSE06's levels passed their lab check, missing 55 measured ones, mostly in Si, Ge and GaN, by 0.13 eV on average (10% of the gap), while HISS's and r²SCAN's failed it. HSE06's differences within a host missed by 0.14 eV, nearly their own mean size, its only three in oxides were about 0.4 eV too shallow, and no gate oxide or silicon nitride was checked."], "members": [{"member": "(+3/+2)", "note": "It lies on site 1 of O's 3 kinds (3 Ga at a mean 1.91 Å in the crystal). +2 is never the stable charge.", "HSE06": 0.59, "HISS": 1.11}, {"member": "(+2/+1)", "note": "It lies on site 1 of O's 3 kinds (3 Ga at a mean 1.91 Å in the crystal). +2 is never the stable charge.", "HSE06": 0.23, "DD-r²SCAN": 0.92, "HISS": 0.74}]}, {"quantity": "the mean of the two charges' relaxation energies, in eV", "methods_and_checks": ["DFT, in supercells of 120 to 224 sites, with the screened hybrid HSE06, r²SCAN with 1/ε∞ of exact exchange (DD-r²SCAN), the middle-range hybrid HISS and plain r²SCAN. Each has its own band edges and its own curves, along the line between the two charges' minima. A small v is a vacancy. These missed their lab check: 20 in HSE06, mostly in GaN, were too large by 0.17 eV on average (53% of their mean), as an offset and not a factor, though changes within a host were good to 28%."], "members": [{"member": "(+3/+2)", "note": "It lies on site 1 of O's 3 kinds (3 Ga at a mean 1.91 Å in the crystal). +2 is never the stable charge. HSE06's, DD-r²SCAN's and HISS's rest on an extended curve.", "HSE06": 2.41, "DD-r²SCAN": 2.82, "HISS": 3.08}, {"member": "(+2/+1)", "note": "It lies on site 1 of O's 3 kinds (3 Ga at a mean 1.91 Å in the crystal). +2 is never the stable charge. HSE06's and DD-r²SCAN's rest on an extended curve.", "HSE06": 1.17, "DD-r²SCAN": 1.35, "HISS": 1.4}], "agreement": {"margin": 0.03, "all methods": {"on_each_member's_sign": {"disagree": 0}, "on_each_pair's_order": {"disagree": 0}}, "DD-r²SCAN against HSE06": {"on_each_member's_sign": {"disagree": 0}, "on_each_pair's_order": {"disagree": 0}, "mean_difference": 0.295, "mean_absolute_difference_as_percent_of_the_mean_size": 16.5, "mean_absolute_difference_in_changes_between_members_as_percent_of_their_mean_size": 18.5}, "HISS against HSE06": {"on_each_member's_sign": {"disagree": 0}, "on_each_pair's_order": {"disagree": 0}, "mean_absolute_difference_as_percent_of_the_mean_size": 25.1, "mean_absolute_difference_in_changes_between_members_as_percent_of_their_mean_size": 35.5}}}, {"quantity": "the classical barrier to capturing an electron, in eV, where the level is in the gap and the curves give one under 2.5", "methods_and_checks": ["DFT, in supercells of 120 to 224 sites, with the screened hybrid HSE06, r²SCAN with 1/ε∞ of exact exchange (DD-r²SCAN), the middle-range hybrid HISS and plain r²SCAN. Each has its own band edges and its own curves, along the line between the two charges' minima. A small v is a vacancy. These missed their lab check: half of 16 in HSE06 were 0.12 to 2.3 eV where the measured activation energy is under 0.09, so a high one doesn't show that the real capture is slow."], "members": [{"member": "(+3/+2)", "note": "It lies on site 1 of O's 3 kinds (3 Ga at a mean 1.91 Å in the crystal). +2 is never the stable charge. HSE06's, DD-r²SCAN's and HISS's rest on an extended curve."}, {"member": "(+2/+1)", "note": "It lies on site 1 of O's 3 kinds (3 Ga at a mean 1.91 Å in the crystal). +2 is never the stable charge."}]}, {"quantity": "the classical barrier to capturing a hole, in eV, where the level is in the gap and the curves give one under 2.5", "methods_and_checks": ["DFT, in supercells of 120 to 224 sites, with the screened hybrid HSE06, r²SCAN with 1/ε∞ of exact exchange (DD-r²SCAN), the middle-range hybrid HISS and plain r²SCAN. Each has its own band edges and its own curves, along the line between the two charges' minima. A small v is a vacancy. These missed their lab check: half of 16 in HSE06 were 0.12 to 2.3 eV where the measured activation energy is under 0.09, so a high one doesn't show that the real capture is slow."], "members": [{"member": "(+3/+2)", "note": "It lies on site 1 of O's 3 kinds (3 Ga at a mean 1.91 Å in the crystal). +2 is never the stable charge."}, {"member": "(+2/+1)", "note": "It lies on site 1 of O's 3 kinds (3 Ga at a mean 1.91 Å in the crystal). +2 is never the stable charge. DD-r²SCAN's and HISS's rest on an extended curve.", "DD-r²SCAN": 0.03, "HISS": 0.07}]}]}